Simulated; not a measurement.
{"formula": "C12H8N4O9", "space_group": "P-1", "property": "spin–orbit splittings at the band edges", "method": {"name": "r²SCAN with spin–orbit coupling", "program": "dft", "known_error": "In our tests on 11 semiconductors with no atom heavier than tellurium, r²SCAN's split-off energies were typically 5% under the measured ones (in Carrier and Wei, arXiv:cond-mat/0403409), while its gaps are usually too narrow, and its spin splittings have had only one test against measurement (Sakano et al., arXiv:1205.3005)."}, "notes": ["The bands, and so the gap, were made self-consistent with spin–orbit coupling, with no atom moved.", "The crystal has an inversion, which with time reversal keeps every level twofold, so no band's spins are split.", "Coordinates of k are in the reciprocal axes of the conventional cell.", "The remaining notes are on the crystal's structure and ground state.", "In a crystal of molecules, the gap in r²SCAN+rVV10 was typically 35 to 45% narrower than by G₀W₀ in our tests."], "caution": "The crystal's structure or ground state is in some doubt; see the notes after the results.", "values": {"r²SCAN_gap_without_the_coupling_eV": 2.44, "r²SCAN_gap_with_the_coupling_eV": 2.44, "valence_top_at": "zone-boundary point k = (0, 0.5, −0.5)", "conduction_bottom_at": "near k = (0.23, −0.43, 0.29)", "valence_spin_splitting_meV": 0, "valence_spin_splitting_coefficient_α_eV_Å": 0, "conduction_spin_splitting_meV": 0, "conduction_spin_splitting_coefficient_α_eV_Å": 0}, "structure": {"cell": {"a": 7.971, "b": 7.584, "c": 11.621, "alpha": 91.21, "beta": 93.22, "gamma": 112.35}, "sites": [["C", "2i", 0.0334, 0.2633, 0.0218], ["C", "2i", 0.1029, 0.2062, 0.9275], ["C", "2i", 0.1345, 0.3071, 0.1263], ["C", "2i", 0.1503, 0.788, 0.4576], ["C", "2i", 0.2095, 0.9811, 0.487], ["C", "2i", 0.2193, 0.6761, 0.5209], ["C", "2i", 0.2763, 0.2026, 0.9348], ["C", "2i", 0.312, 0.2973, 0.1441], ["C", "2i", 0.3389, 0.0585, 0.5793], ["C", "2i", 0.3728, 0.2428, 0.0397], ["C", "2i", 0.4018, 0.2648, 0.6135], ["C", "2i", 0.4073, 0.9418, 0.6391], ["H", "2i", 0.0995, 0.7283, 0.9865], ["H", "2i", 0.0517, 0.7239, 0.3859], ["H", "2i", 0.1595, 1.0734, 0.438], ["H", "2i", 0.1826, 0.5255, 0.5028], ["H", "2i", 0.3327, 0.1643, 0.8604], ["H", "2i", 0.3964, 0.6714, 0.6549], ["H", "2i", 0.4283, 0.5375, 0.2874], ["H", "2i", 0.5101, -0.0087, 0.71], ["O", "2i", 0.0531, 0.5547, 0.803], ["O", "2i", 0.0636, 0.0969, 0.7388], ["O", "2i", 0.1015, 0.3457, 0.3201], ["O", "2i", 0.1638, 0.8669, 0.1843], ["O", "2i", 0.3293, 0.3666, 0.5725], ["O", "2i", 0.3521, 0.6919, 0.0356], ["O", "2i", 0.406, 0.8518, 0.8802], ["O", "2i", 0.4119, 0.3448, 0.2366], ["O", "2i", 0.5407, 0.3219, 0.6907], ["N", "2i", 0.0064, 0.8575, 0.1793], ["N", "2i", 0.0561, 0.3705, 0.2208], ["N", "2i", 0.3445, 0.7554, 0.6087], ["N", "2i", 0.4489, 0.7666, 0.9578]], "relaxed_in": "r²SCAN+rVV10", "starting_structure": "a measured one from the Crystallography Open Database"}, "ground_state": {"method": "r²SCAN+rVV10", "program": "dft", "energy_above_hull_meV_per_atom": 484, "magnetic_order": "none"}, "notes_on_the_results": {"notes": ["Without the coupling, neither edge is a threefold level that lies clear of the other bands, so no split-off energy is given.", "The remaining notes are on the crystal's structure and ground state.", "The crystal's relaxation moved far from the starting structure.", "Its volume ends 9% smaller and its cell's b ends 6% shorter than in the measured structure from which it began. The calculation leaves out thermal and zero-point expansion."]}, "run_times": {"this_property": ["r²SCAN single point, 2 runs (66 atoms): 11 s (18 k-points) and 21 s (75 k-points) on 16 vCPUs.", "r²SCAN single point with band energies, 3 runs (66 atoms, 18 k-points): from 14 s (bands at 30 k-points) to 36 s (bands at 52 k-points) on 16 vCPUs, summing to 79 s.", "r²SCAN+SOC single point with band energies (66 atoms, 18 k-points, with a search for the band edges over many further k-points): 21 s on 16 vCPUs (AMD EPYC).", "Together these used 35 vCPU-minutes."]}}